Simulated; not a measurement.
{"material": "amorphous SiO₂/largely crystalline HfO₂ with an oxide layer of 75% Nb and 25% B", "family": "dipole layers between amorphous silica and largely crystalline hafnia", "design": {"dopant": "Nb", "codopant": "B", "share": 25}, "added_cations_1e14_per_cm2": {"B": 1.81, "Nb": 5.44}, "method": "Learned potentials made this structure. NEP89 quenched the two films, and PET-MAD relaxed them, and then, with every mass set to 25 u, melted the middle of the stack at 5000 K, held it at 3200 K for 4.5 ps, cooled it to 1400 K in 9 ps and then to 100 K, and relaxed it. r²SCAN at 500 eV (PAW, Γ point, dipole correction) then relaxed it for up to 12 steps, towards 0.12 eV/Å. Atoms tagged 0 stayed where the potentials put them, and those tagged 2 moved as one body. The undoped stacks' and crystalline oxides' values were calculated beforehand in the DFT code, with the same PAW files. A threshold shift is the vacuum step of a blank, which is the same stack with a layer of HfO₂, less this stack's.", "check_against_measurements": "This method missed its check: for six elements, differences between mean shifts were 0.32 V off, where 0.25 was allowed and predicting no change gives 0.44. That supports a large change's direction, and not its size. The other quantities are unchecked. No measured shift was compared for B. No measured shift was compared for Nb.", "limits": "There is no silicon channel, gate metal or fixed charge, and the layer was put at the interface by hand. The potentials have no explicit long-range electrostatics. PET-MAD's energies favour large dipoles more than r²SCAN's do, so it probably exaggerates differences between layers. The slab's free faces can set its gap. The melt's height is fixed by an assumed volume for each oxide, which the added thickness mostly repeats.", "note": "This is one small glass. Its step scatters from glass to glass by 0.6 to 1.2 V, depending on the layer, so only the mean of many is a prediction. A state's shares are as the DFT code divides it among the atoms, and another division would give other shares.", "zero_of_the_shifts": "The blank only adds HfO₂ to HfO₂, which should shift nothing, yet its vacuum step lies 0.26 ± 0.05 V from that of the stack with no layer, for an unknown cause. So the zero of these shifts is unsure by about that much, and those from the blank were mostly more negative than the measured ones. This layer's mean shift is negative from the blank and positive from the stack with no layer, so the calculation doesn't show which way it moves a threshold.", "threshold_shift_of_all_cells_V": {"mean": -0.247, "standard_error": 0.063, "cells": 122, "mean_from_the_stack_with_no_layer": 0.011}, "r2SCAN": {"vacuum_step_hafnia_less_silica_eV": -0.994, "slab_gap_eV": 3.129, "highest_filled_state_shares": {"Si": 0.0, "O": 0.96, "Hf": 0.04, "B": 0.0, "Nb": 0.0}, "lowest_empty_state_shares": {"Si": 0.01, "O": 0.32, "Hf": 0.02, "B": 0.0, "Nb": 0.65}, "threshold_shift_V": -0.801, "largest_force_left_eV_per_angstrom": 0.228, "dopants": {"B": {"effective_coordination_number": 2.97, "oxygen_bond_angstrom": 1.37, "share_of_its_oxygens_on_Si": 0.33, "share_of_its_oxygens_on_Hf": 0.67}, "Nb": {"effective_coordination_number": 4.57, "oxygen_bond_angstrom": 1.903, "share_of_its_oxygens_on_Si": 0.16, "share_of_its_oxygens_on_Hf": 0.68}}, "Si_O_Si_bridges": 44, "oxygens_on_one_Si": 8, "O_O_bonds": 0}, "structure_from_the_learned_potentials": {"cell_angstrom": [10.5, 10.5, 29.0], "elements": "Si O O Si O O Si O O O O O O O O O O O Si Si O Si O O O O Si Si O O Si O O Si Si O Si O Si Si O O O O Si Si O O O O O O O Si Si O O O Si Si Si O O Si O O O Si O O O Si O O O O Hf O O O O Hf O O O O Hf O O O O O O Hf O Hf O O Hf O O O O Hf Hf Hf Hf Hf O Hf Hf Hf Hf O Hf Hf Hf O Hf O O O O Hf O Hf O O O O O O O O O O Hf O O Hf O Hf O O B B O O O Nb O O O O O Nb Nb Nb O O O O O O O Nb O O O Nb", "tags": "00100110100011011001000010011011101100100111100001101101110010010111010111121121111211222212122221221222112121112122112211122111221212221122211211111111111111111111111111", "positions_angstrom": [[9.808, 4.388, 5.804], [6.827, 3.411, 7.597], [9.479, 5.813, 11.509], [0.954, 9.727, 6.251], [6.502, 7.398, 5.255], [5.02, 7.025, 9.591], [3.028, 4.522, 8.999], [2.878, 5.903, 8.16], [8.62, 7.416, 9.596], [0.759, 0.532, 5.265], [5.803, 4.938, 5.807], [9.678, 7.114, 7.259], [4.804, 6.092, 18.079], [7.626, 1.002, 11.586], [9.866, 4.404, 7.418], [2.862, 8.195, 9.148], [10.241, 1.028, 11.598], [4.779, 7.23, 7.092], [6.358, 0.833, 6.239], [8.969, 0.3, 10.994], [8.28, 4.0, 5.409], [10.03, 7.358, 5.696], [0.396, 3.266, 5.311], [7.738, 0.859, 7.138], [1.136, 7.126, 14.084], [0.888, 8.255, 5.57], [6.811, 3.658, 6.001], [9.974, 6.828, 10.31], [2.114, 10.033, 10.83], [4.859, 0.7, 6.955], [0.125, 4.371, 8.822], [2.671, 7.703, 11.879], [0.267, 4.183, 17.826], [3.263, 0.778, 7.389], [5.855, 3.529, 8.877], [3.587, 4.968, 10.485], [3.914, 7.117, 8.435], [10.159, 9.804, 7.273], [6.876, 2.422, 11.389], [6.037, 6.415, 6.45], [4.265, 3.652, 8.416], [0.035, 3.513, 12.368], [6.163, 4.791, 9.845], [1.625, 3.738, 8.866], [5.052, 5.732, 10.543], [0.844, 1.93, 6.116], [7.196, 6.24, 7.609], [6.655, 10.052, 5.258], [10.175, 5.834, 5.129], [2.043, 2.098, 11.247], [0.335, 5.884, 9.332], [2.39, 1.992, 6.679], [0.48, 8.052, 10.598], [2.93, 0.9, 10.58], [7.415, 8.677, 5.652], [8.784, 9.388, 11.806], [9.652, 3.651, 9.899], [3.202, 1.004, 8.989], [9.21, 0.554, 7.785], [8.287, 7.394, 8.027], [0.779, 2.054, 12.291], [6.299, 2.237, 5.394], [8.869, 8.301, 5.008], [2.068, 8.452, 10.556], [10.222, 1.77, 7.316], [7.913, 3.616, 11.807], [4.347, 0.938, 11.363], [2.487, 7.847, 13.498], [7.6, 8.695, 7.295], [9.017, 0.312, 9.382], [2.43, 9.941, 6.919], [9.392, 4.172, 11.428], [6.24, 7.48, 15.382], [7.17, 9.206, 17.851], [4.356, 8.738, 17.737], [6.179, 8.996, 23.981], [4.437, 9.734, 19.639], [0.85, 9.365, 18.83], [2.681, 8.999, 23.983], [0.332, 1.32, 17.473], [9.399, 10.394, 20.3], [6.652, 0.409, 16.562], [4.88, 0.756, 18.27], [4.425, 6.593, 21.978], [6.563, 2.827, 19.773], [4.526, 3.543, 18.117], [4.424, 2.595, 23.555], [9.677, 6.557, 23.94], [0.927, 9.318, 22.169], [2.677, 3.744, 23.992], [9.447, 7.616, 19.788], [6.175, 1.302, 23.925], [3.686, 6.899, 14.127], [2.678, 10.433, 22.449], [0.92, 1.347, 21.97], [6.179, 10.434, 22.453], [4.423, 1.343, 21.969], [6.475, 10.403, 20.289], [9.678, 10.437, 22.455], [9.679, 9.001, 23.987], [3.046, 8.063, 20.056], [4.428, 9.316, 22.164], [7.928, 1.346, 21.973], [4.429, 7.849, 23.559], [0.775, 0.709, 19.465], [7.673, 8.63, 19.776], [0.925, 2.595, 23.56], [1.055, 4.177, 19.69], [6.172, 3.744, 23.982], [1.019, 7.873, 20.011], [7.953, 1.55, 19.904], [7.008, 3.793, 15.37], [7.93, 7.85, 23.56], [2.703, 0.106, 20.294], [6.176, 5.184, 22.458], [2.676, 5.185, 22.465], [6.297, 4.442, 18.665], [9.822, 5.016, 20.337], [0.928, 7.851, 23.564], [9.675, 1.305, 23.93], [8.06, 1.395, 17.834], [8.363, 4.26, 18.308], [2.098, 2.436, 19.11], [9.677, 5.187, 22.466], [7.931, 6.595, 21.977], [2.611, 0.695, 14.814], [7.546, 6.722, 18.591], [5.924, 5.36, 20.374], [7.928, 4.069, 22.172], [7.931, 9.318, 22.167], [8.678, 7.713, 14.099], [2.678, 6.556, 23.936], [5.704, 8.052, 19.885], [2.673, 1.302, 23.92], [0.926, 4.071, 22.177], [6.18, 6.554, 23.93], [6.076, 7.409, 17.323], [5.002, 9.993, 15.857], [4.423, 4.066, 22.167], [7.926, 2.598, 23.559], [9.675, 3.746, 23.992], [4.246, 6.456, 19.925], [2.727, 5.116, 20.356], [0.923, 6.598, 21.982], [4.674, 1.572, 12.547], [4.025, 9.691, 16.771], [9.887, 2.392, 19.623], [10.483, 9.239, 15.716], [2.567, 9.347, 14.014], [5.504, 6.72, 13.801], [6.634, 5.11, 16.688], [4.054, 1.344, 13.697], [2.93, 2.34, 16.119], [6.146, 5.017, 14.068], [1.172, 1.553, 13.759], [3.526, 2.096, 17.813], [9.607, 2.683, 17.416], [9.384, 5.913, 18.589], [2.844, 10.356, 16.758], [5.47, 6.216, 11.97], [6.289, 2.329, 9.876], [8.902, 3.17, 15.723], [5.73, 2.472, 12.53], [9.708, 6.586, 16.777], [6.093, 2.222, 16.003], [10.213, 7.616, 15.262], [0.925, 6.26, 18.879], [6.163, 8.495, 12.972], [7.601, 10.416, 14.803], [7.768, 9.188, 13.418]]}, "structure_after_r2SCAN": {"cell_angstrom": [10.5, 10.5, 29.0], "elements": "Si O O Si O O Si O O O O O O O O O O O Si Si O Si O O O O Si Si O O Si O O Si Si O Si O Si Si O O O O Si Si O O O O O O O Si Si O O O Si Si Si O O Si O O O Si O O O Si O O O O Hf O O O O Hf O O O O Hf O O O O O O Hf O Hf O O Hf O O O O Hf Hf Hf Hf Hf O Hf Hf Hf Hf O Hf Hf Hf O Hf O O O O Hf O Hf O O O O O O O O O O Hf O O Hf O Hf O O B B O O O Nb O O O O O Nb Nb Nb O O O O O O O Nb O O O Nb", "tags": "00100110100011011001000010011011101100100111100001101101110010010111010111121121111211222212122221221222112121112122112211122111221212221122211211111111111111111111111111", "positions_angstrom": [[9.808, 4.388, 5.804], [6.827, 3.411, 7.597], [9.419, 5.775, 11.468], [0.954, 9.727, 6.251], [6.502, 7.398, 5.255], [5.011, 6.962, 9.596], [3.017, 4.513, 8.986], [2.878, 5.903, 8.16], [8.679, 7.452, 9.588], [0.759, 0.532, 5.265], [5.803, 4.938, 5.807], [9.678, 7.114, 7.259], [5.163, 5.996, 17.924], [7.6, 0.867, 11.52], [9.866, 4.404, 7.418], [2.888, 8.198, 9.166], [10.2, 1.188, 11.504], [4.779, 7.23, 7.092], [6.358, 0.833, 6.239], [9.011, 0.293, 10.974], [8.28, 4.0, 5.409], [10.03, 7.358, 5.696], [0.396, 3.266, 5.311], [7.738, 0.859, 7.138], [1.605, 6.994, 14.153], [0.888, 8.255, 5.57], [6.811, 3.658, 6.001], [10.002, 6.802, 10.321], [2.1, 10.006, 10.852], [4.859, 0.7, 6.955], [0.131, 4.355, 8.811], [2.901, 7.706, 11.883], [0.53, 4.027, 17.69], [3.263, 0.778, 7.389], [5.851, 3.511, 8.883], [3.542, 4.934, 10.48], [3.914, 7.117, 8.435], [10.159, 9.804, 7.273], [6.892, 2.311, 11.357], [6.037, 6.415, 6.45], [4.265, 3.652, 8.416], [0.107, 3.579, 12.34], [6.145, 4.744, 9.888], [1.625, 3.719, 8.822], [5.012, 5.684, 10.573], [0.844, 1.93, 6.116], [7.196, 6.24, 7.609], [6.655, 10.052, 5.258], [10.175, 5.834, 5.129], [2.072, 2.091, 11.233], [0.339, 5.863, 9.322], [2.39, 1.992, 6.679], [0.592, 7.923, 10.708], [2.926, 0.865, 10.585], [7.415, 8.677, 5.652], [9.056, 9.396, 11.814], [9.663, 3.624, 9.875], [3.2, 0.978, 8.992], [9.21, 0.554, 7.785], [8.287, 7.394, 8.027], [0.795, 2.093, 12.261], [6.299, 2.237, 5.394], [8.869, 8.301, 5.008], [2.151, 8.412, 10.618], [10.222, 1.77, 7.316], [7.975, 3.458, 11.786], [4.349, 0.89, 11.36], [2.881, 7.822, 13.519], [7.6, 8.695, 7.295], [9.027, 0.277, 9.365], [2.43, 9.941, 6.919], [9.405, 4.134, 11.402], [6.796, 7.129, 15.4], [7.518, 9.101, 17.868], [4.399, 8.588, 17.847], [6.438, 8.843, 23.87], [4.694, 9.614, 19.647], [1.131, 9.205, 18.728], [2.939, 8.846, 23.872], [0.556, 1.16, 17.339], [9.647, 10.222, 20.19], [6.923, 0.246, 16.578], [5.193, 0.564, 18.167], [4.684, 6.44, 21.868], [6.857, 2.723, 19.645], [4.765, 3.364, 18.018], [4.682, 2.443, 23.444], [9.936, 6.404, 23.829], [1.186, 9.165, 22.059], [2.936, 3.591, 23.882], [9.705, 7.443, 19.7], [6.433, 1.15, 23.815], [4.142, 7.042, 14.217], [2.936, 10.28, 22.339], [1.178, 1.195, 21.859], [6.438, 10.281, 22.342], [4.682, 1.19, 21.859], [6.737, 10.271, 20.22], [9.937, 10.284, 22.345], [9.938, 8.848, 23.877], [3.293, 7.89, 20.094], [4.687, 9.163, 22.053], [8.186, 1.194, 21.863], [4.688, 7.697, 23.449], [1.013, 0.552, 19.335], [7.961, 8.462, 19.759], [1.183, 2.442, 23.449], [1.33, 4.038, 19.556], [6.431, 3.591, 23.872], [1.297, 7.71, 19.932], [8.199, 1.414, 19.807], [7.18, 3.355, 15.063], [8.189, 7.697, 23.45], [2.948, -0.024, 20.182], [6.434, 5.031, 22.348], [2.935, 5.032, 22.355], [6.576, 4.316, 18.495], [10.087, 4.854, 20.218], [1.187, 7.699, 23.454], [9.934, 1.152, 23.82], [8.288, 1.269, 17.73], [8.64, 4.133, 18.154], [2.363, 2.264, 18.976], [9.936, 5.034, 22.356], [8.189, 6.443, 21.867], [2.565, 0.657, 14.789], [7.791, 6.562, 18.372], [6.172, 5.213, 20.255], [8.187, 3.917, 22.062], [8.19, 9.166, 22.057], [9.217, 7.585, 14.032], [2.936, 6.404, 23.825], [5.975, 7.909, 19.779], [2.932, 1.149, 23.81], [1.185, 3.918, 22.067], [6.439, 6.401, 23.82], [6.25, 7.532, 17.252], [5.469, 9.372, 16.012], [4.681, 3.914, 22.057], [8.184, 2.445, 23.449], [9.933, 3.594, 23.881], [4.532, 6.305, 19.792], [3.011, 4.952, 20.237], [1.182, 6.445, 21.871], [4.669, 1.512, 12.551], [4.327, 9.487, 16.786], [10.128, 2.227, 19.492], [10.977, 9.218, 15.607], [2.812, 9.349, 13.962], [5.918, 6.562, 13.8], [6.784, 4.439, 16.485], [4.001, 1.34, 13.685], [3.005, 2.288, 16.072], [6.607, 4.863, 13.862], [1.123, 1.51, 13.712], [3.785, 1.922, 17.672], [9.844, 2.554, 17.278], [9.63, 5.784, 18.473], [3.291, 10.337, 16.598], [5.38, 6.108, 12.023], [6.276, 2.282, 9.854], [9.089, 2.871, 15.579], [5.784, 2.354, 12.548], [10.097, 6.533, 16.738], [6.167, 1.815, 15.719], [10.687, 7.552, 15.266], [1.207, 6.1, 18.798], [6.639, 8.213, 12.927], [7.934, 10.198, 14.841], [8.182, 9.004, 13.458]]}, "run_times": ["melt and quench of 2 cells with the learned potential PET-MAD, 64 runs (170 atoms): 2,084 to 5,626 s each on 4 vCPUs (AMD EPYC, Intel Xeon).", "r²SCAN relaxation, 126 runs (170 atoms): 123 to 1,141 s each on 16 vCPUs (AMD EPYC, Intel Xeon).", "HSE06 single point, 4 runs (170 atoms): 560 to 1,243 s each on 16 vCPUs (Intel Xeon)."]}